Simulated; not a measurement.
{"formula": "Cd4TeSe2S", "space_group": "I-42m", "property": "point defect", "of": {"defect": "F on Se's site"}, "method": {"name": "r²SCAN+rVV10 supercell at one k-point, searched from several starting structures in PBEsol, corrected for its size, and set against HSE06's band edges", "program": "VASP 6.6.1, with our DFT code for the band edges and the permittivity, and pydefect 0.10.1 for the correction"}, "notes": ["Charges from +1 to −1 were calculated, in a supercell of 48 atoms whose images lie 11.5 Å apart. There, at one mean-value k-point, away from Γ, VASP relaxed twelve defect structures with PBEsol, and then, with r²SCAN+rVV10, the best at each charge that the defect held. A relaxation stops, often at its first step in the second functional, once it is predicted to gain under 4 meV more in the first or 8 meV in the second, and that gain is counted. One that runs out of steps may have up to 50 meV left. The size correction (after Kumagai and Oba) uses a static permittivity of 10.0.", "F₂ is taken as no richer than at 1000 K and 1 bar, and all else is at 0 K.", "The remaining notes are on the crystal's structure and ground state.", "Without spin–orbit coupling, a narrow gap in r²SCAN+rVV10 of a compound of Sb, Te, Hg or Tl can be too wide as well as too narrow.", "With spin–orbit coupling a gap in r²SCAN+rVV10 is usually too narrow, so it needn't be nearer the real one than the gap without."], "caution": "Some of these results are doubtful; see the notes after them.", "values": {"host_band_gap_eV": 1.56, "stable_charges": [1, -1], "further_charges_may_be_stable": true, "transition_levels": [{"charges": "+1/-1", "above_valence_band_eV": 1.49, "below_conduction_band_eV": 0.07}], "formation_energy_with_fermi_level_at_valence_band_top_eV": {"+1": 0.0, "-1": 2.98}, "formation_energy_with_fermi_level_in_mid_gap_eV": 0.78, "growth_for_these_energies": {"favours_the_defect": "most", "chemical_potentials_from_elements_at_0_K_eV": {"F": -3.79, "Se": -1.45}, "in_equilibrium_with": ["the phases into which the crystal would decompose, in its place", "elemental Cd", "solid CdSe from the Materials Project", "solid CdF₂ from the Materials Project"]}}, "structure": {"cell": {"a": 6.148, "c": 12.239}, "sites": [["Cd", "8i", 0.2318, 0.2318, 0.6266], ["Te", "2a", 0, 0, 0], ["Se", "4d", 0, 0.5, 0.25], ["S", "2b", 0, 0, 0.5]], "relaxed_in": "r²SCAN+rVV10", "starting_structure": "a calculated one from the Alexandria database"}, "ground_state": {"method": "r²SCAN+rVV10", "program": "our DFT code", "energy_above_hull_meV_per_atom": 11, "magnetic_order": "none"}, "notes_on_the_results": {"notes": ["Aligned by the mean electrostatic potential, HSE06's valence-band top lies 0.26 eV below r²SCAN+rVV10's, and its conduction-band bottom 0.22 eV above r²SCAN+rVV10's, whose gap is 1.07 eV with the supercell's settings. These values leave out spin–orbit coupling, which narrows the ground state's gap by 0.12 eV. Unless it is said below, a deep level stays put while those edges move, so its depth changes by that edge's shift.", "The level (+1/−1) takes more than one electron at once, but there the charge 0 lies 0.05 eV higher by a hydrogen-like estimate, so near that a negative U isn't shown.", "At a charge of +1, it has 3 Cd at 2.36 to 2.39 Å, where Se had 4 Cd at 2.65 Å (of which 1 Cd is now 3.87 Å away), and lies 0.6 Å off the site. At a charge of −1, it has 2 Cd at 2.22 Å, where Se had 4 Cd at 2.65 Å (of which 2 Cd are now 2.89 to 2.94 Å away), and lies 1.2 Å off the site, and 2 Cd atoms have moved 0.8 Å towards the defect's site.", "These energies put the crystal 11 meV per atom above its competing phases of other formulas, which is within the functional's error, so it is taken as level with them, which narrows the chemical potentials' range or fixes them.", "The level (+1/−1) lies so near the conduction-band bottom that the charge −1 may not be stable. Only the nearest neighbours are listed, so longer bonds may be left out."], "on_the_method": {"known_error": "Twenty donors' levels were 0.15 eV from measured ones on average, but the seven deeper than 0.1 eV were 0.4 off and the worst 1.4; formation energies were 0.5 eV off for Schottky and Frenkel pairs, nearly all in halides, and a like calculation of neutral oxygen vacancies was 0.8 eV off."}}, "run_times": {"this_property": ["Our DFT code, r²SCAN single point, 2 runs (8 atoms): 5 s (36 k-points) and 15 s (200 k-points) on 4 vCPUs (AMD EPYC).", "Our DFT code, r²SCAN single point with band energies, 2 runs (8 atoms, 36 k-points): 4 s (bands at 3 k-points) and 19 s (bands at 49 k-points) on 4 vCPUs.", "Our DFT code, HSE06 single point (8 atoms, 75 k-points): 49 s on 16 vCPUs (AMD EPYC).", "Our DFT code, r²SCAN single point with band energies (8 atoms, 75 k-points, bands at 4 k-points): 10 s on 4 vCPUs (AMD EPYC).", "Our DFT code, r²SCAN DFPT Γ-point phonons, permittivity and Born charges with their ground state (8 atoms, 5×5×5 k-mesh, 7×7×7 k-mesh for the density and further k-points of its own for the field's response): 66 s on 16 vCPUs (AMD EPYC).", "pydefect, finite-size charge corrections, 10 runs: 2 to 3 s each on 4 vCPUs (AMD EPYC), summing to 22 s.", "Its runs, timed or not, include those on the perfect crystal, and any on an element, but not those behind its hull of competing phases."]}}